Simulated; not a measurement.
{"formula": "Li4RhCuSn2", "space_group": "P-4m2", "property": "relaxed structure and formation energy", "method": {"name": "r²SCAN", "program": "dft", "known_error": "On alloys and other crystals with few anions or none in our tests, it missed measured formation enthalpies by 0.05 eV per atom and volumes by 1.5% on average. Its competing phases and elements may have used any of our builds. Put on one zero, their energies agreed within 0.13 meV per atom in nine of ten, but about one magnetic run in fifty ended in another state."}, "notes": ["A learned potential took the relaxation's first steps, and DFT finished it. No distortion of lower symmetry was looked for, except any that an order of spins or orbitals brings, so the crystal may be unstable against one.", "The values with spin–orbit coupling rest on a further run, with no atom moved. All the others leave it out.", "The hull is built from a list of measured and predicted phases of these elements, in the same method. Most of those were relaxed by a learned potential and then loosely by DFT, which in a few left the potential's cell as it was.", "In our tests the cohesive energies of 22 transition metals missed by 0.4 eV per atom on average, and a compound carries its elements' errors in proportion.", "The states at the Fermi level are averaged over about 0.1 eV.", "A label such as Li1 counts that element's sites, in the structure's order.", "The formation energy is relative to bcc Li, fcc Rh, fcc Cu and grey Sn.", "Our list of phases has no other structure of this formula, so none was compared.", "r²SCAN puts grey tin, the reference for Sn, about 0.1 eV per atom too far below white tin, the metal (against the real difference in Mehl et al., arXiv:2010.07168). So a metal's formation energy can be about 0.1 eV too high for each Sn atom, as our fit to measured intermetallics also finds, with a wide scatter. That changes its energy above the hull only where elemental Sn is a competing phase."], "structure": {"cell": {"a": 4.425, "c": 6.259}, "sites": [["Li", "1a", 0, 0, 0], ["Li", "1c", 0.5, 0.5, 0.5], ["Li", "2g", 0, 0.5, 0.2526], ["Rh", "1b", 0.5, 0.5, 0], ["Cu", "1d", 0, 0, 0.5], ["Sn", "2g", 0, 0.5, 0.7557]], "relaxed_in": "r²SCAN", "before_relaxation": {"source": "a calculated one from the Open Quantum Materials Database", "space_group": "P-4m2", "cell": {"a": 4.427, "c": 6.27}, "sites": [["Li", "1a", 0, 0, 0], ["Li", "1c", 0.5, 0.5, 0.5], ["Li", "2g", 0, 0.5, 0.2509], ["Rh", "1b", 0.5, 0.5, 0], ["Cu", "1d", 0, 0, 0.5], ["Sn", "2g", 0, 0.5, 0.7548]]}}, "values": {"formation_energy_eV_per_atom": -0.411, "energy_above_hull_meV_per_atom": 18, "cohesive_energy_eV_per_atom": 3.18, "band_gap_eV": 0.0, "states_at_fermi_level_per_eV_per_atom": 0.34, "unenhanced_sommerfeld_coefficient_mJ_per_K2_per_mol_of_atoms": 0.81, "density_g_per_cm3": 5.85, "volume_Å3_per_atom": 15.32, "magnetic_order": "none", "formation_energy_with_spin_orbit_eV_per_atom": -0.41, "band_gap_with_spin_orbit_eV": 0.0, "states_at_fermi_level_with_spin_orbit_per_eV_per_atom": 0.34, "dimensions_of_bonding": 3, "is_polar": false, "nearest_neighbours_Å": {"Li–Sn": 2.69, "Rh–Sn": 2.69, "Li–Cu": 2.7, "Li–Li": 2.7}, "neighbours": {"Li1": "4 Sn at 2.69 Å, 4 Li at 2.72 Å, 4 Rh at 3.13 Å and 2 Cu at 3.13 Å", "Li2": "4 Li at 2.70 Å, 4 Sn at 2.73 Å, 4 Cu at 3.13 Å and 2 Rh at 3.13 Å", "Li3": "4 Li (2 at 2.70 and 2 at 2.72 Å), 2 Cu at 2.70 Å, 2 Rh at 2.72 Å and 6 Sn (1 at 3.11, 4 at 3.13 and 1 at 3.15 Å)", "Rh": "4 Sn at 2.69 Å and 10 Li (4 at 2.72 and 6 at 3.13 Å)", "Cu": "10 Li (4 at 2.70 and 6 at 3.13 Å) and 4 Sn at 2.73 Å", "Sn": "10 Li (4 at 2.69 to 2.73 and 6 at 3.11 to 3.15 Å), 2 Rh at 2.69 Å and 2 Cu at 2.73 Å"}, "lowest_mixture_of_other_formulas": [{"formula": "Li3Rh2Sn2", "space_group": "R-3m", "share_of_atoms": 0.438, "formation_energy_eV_per_atom": -0.54, "structure_is_by_analogy": true}, {"formula": "Li8Sn3", "space_group": "R-3m", "share_of_atoms": 0.344, "formation_energy_eV_per_atom": -0.439, "structure_is_by_analogy": true}, {"formula": "Li2CuSn", "space_group": "F-43m", "share_of_atoms": 0.125, "formation_energy_eV_per_atom": -0.334, "structure_is_from": "the Materials Project"}, {"formula": "Cu", "share_of_atoms": 0.094}], "energy_above_that_mixture_meV_per_atom": 18}, "notes_on_the_results": {"notes": ["No lower state came from starting with parallel or opposed spins."]}, "run_times": {"relaxation_and_ground_state": ["The learned potential PET-MAD, first guess at the structure, which DFT may not use (8 atoms): 12 s on 4 vCPUs (AMD EPYC).", "r²SCAN single point, 8 runs: from 9 s (8 atoms, 256 k-points, light settings) to 37 s (16 atoms, 128 k-points, spin-polarised, light settings) on 4 vCPUs (Intel Xeon), summing to 2.7 min.", "r²SCAN single point (16 atoms, 128 k-points, spin-polarised, light settings): 24 s on 16 vCPUs (Intel Xeon).", "r²SCAN relaxation (8 atoms, 294 k-points, 5 steps): 21 s on 4 vCPUs (Intel Xeon).", "r²SCAN relaxation (8 atoms, 720 k-points, 5 steps): 17 s on 16 vCPUs (Intel Xeon).", "r²SCAN single point with band energies (8 atoms, 392 k-points, bands at 186 k-points): 28 s on 4 vCPUs (Intel Xeon).", "r²SCAN single point with density of states (8 atoms, 245 k-points, 1,960-point k-mesh for the density of states): 18 s on 4 vCPUs (Intel Xeon).", "r²SCAN+SOC single point with density of states (8 atoms, 245 k-points, 1,960-point k-mesh for the density of states): 33 s on 16 vCPUs (Intel Xeon).", "Together these used 36 vCPU-minutes."]}}